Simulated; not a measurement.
{"material": "amorphous La₅₀Al₄₀Hf₁₀ oxynitride with 31% N", "nominal_atomic_percent": {"Al": 17.08, "Hf": 4.27, "La": 21.35, "N": 17.76, "O": 39.54}, "how_its_cells_were_made": "The learned potential PET-MAD-S 1.6 cooled 6 melts of about 100 atoms (starting temperature 3800 to 4300 K) at 85 to 94 K/ps, with its pressure corrected to DFT's, to 45% of their starting temperature, and then to 300 K in a few ps. VASP, in r²SCAN+rVV10 without spin, then relaxed each glass's atoms and volume at 0 K. Springs kept the hot anions from pairing. So fast a quench leaves more disorder than a real glass has, and the composition may really crystallise or unmix.", "cell": "Number 1 of 6. One cell's values scatter about the glass's.", "atoms_in_the_cell": {"Al": 18, "Hf": 4, "La": 22, "N": 18, "O": 41}, "structure": {"method": "A learned potential's quench, last relaxed in r²SCAN+rVV10 by our DFT code.", "cubic_cell_side_angstrom": 11.627, "positions_angstrom": {"Al": [[10.14, 1.03, 0.52], [4.58, 10.55, 5.14], [8.43, 3.08, 4.06], [1.41, 2.02, 0.97], [0.14, 3.01, 4.03], [10.42, 4.69, 8.88], [2.81, 0.17, 10.93], [7.83, 3.05, 1.12], [10.23, 0.44, 3.6], [3.17, 8.74, 9.38], [3.81, 11.01, 1.89], [1.53, 10.21, 3.87], [7.13, 1.18, 6.61], [2.39, 4.35, 1.84], [3.25, 7.11, 5.71], [9.92, 7.16, 9.26], [2.6, 9.7, 6.54], [7.39, 10.23, 5.23]], "Hf": [[10.56, 9.75, 5.36], [8.56, 9.85, 8.09], [11.44, 2.13, 9.83], [0.32, 7.88, 7.44]], "La": [[2.09, 4.47, 6.03], [8.01, 1.44, 9.74], [4.73, 2.39, 0.51], [10.21, 9.25, 1.65], [10.21, 1.86, 6.58], [7.15, 5.35, 10.41], [11.06, 4.94, 0.49], [4.75, 8.15, 3.21], [2.22, 1.43, 7.5], [0.23, 10.37, 9.55], [7.33, 0.01, 2.42], [5.76, 7.65, 7.4], [2.02, 8.36, 0.58], [8.75, 6.36, 6.08], [5.11, 11.21, 8.49], [6.24, 9.04, 11.32], [3.07, 1.68, 4.05], [0.63, 6.77, 3.61], [5.21, 3.94, 7.66], [5.47, 4.43, 4.04], [2.67, 5.02, 10.09], [8.13, 6.25, 2.35]], "N": [[8.97, 10.9, 4.46], [7.1, 2.88, 2.77], [11.36, 2.35, 0.32], [4.05, 8.75, 5.72], [1.11, 2.28, 5.49], [4.27, 9.35, 1.18], [2.57, 0.59, 1.08], [3.29, 10.81, 3.7], [1.94, 8.98, 8.05], [7.67, 8.98, 6.53], [10.48, 6.15, 7.7], [9.75, 2.97, 8.75], [10.1, 2.23, 3.94], [4.98, 8.94, 9.13], [4.14, 3.17, 5.49], [10.54, 9.55, 7.38], [3.47, 11.35, 6.52], [1.56, 5.89, 1.4]], "O": [[6.76, 6.85, 0.44], [1.59, 1.06, 10.01], [9.66, 5.7, 10.21], [8.52, 4.84, 4.38], [8.44, 1.46, 0.6], [4.92, 4.66, 9.91], [6.2, 11.46, 5.95], [1.53, 6.82, 6.15], [0.3, 4.2, 9.78], [8.52, 8.21, 9.31], [6.81, 3.15, 11.27], [3.22, 6.39, 4.1], [7.3, 10.79, 9.51], [4.15, 6.0, 6.74], [7.9, 9.73, 1.26], [10.14, 0.0, 1.92], [1.32, 2.94, 2.6], [6.08, 10.0, 4.03], [3.94, 3.74, 2.45], [1.12, 9.43, 5.47], [2.56, 10.14, 10.4], [2.83, 7.29, 10.3], [8.76, 4.51, 0.94], [6.28, 1.78, 8.02], [0.2, 4.71, 4.39], [10.33, 6.86, 1.89], [6.39, 6.68, 3.85], [5.2, 0.53, 1.86], [4.36, 0.79, 10.34], [11.49, 7.9, 9.45], [7.03, 5.64, 7.78], [1.01, 8.99, 2.71], [0.01, 0.93, 8.07], [2.46, 3.38, 0.29], [0.04, 11.2, 4.14], [7.81, 2.44, 5.63], [11.62, 9.55, 0.04], [2.8, 3.67, 8.14], [10.29, 7.91, 4.79], [8.52, 0.32, 7.4], [10.2, 0.48, 10.43]]}}, "density": {"method": "The volume that VASP's r²SCAN+rVV10 gave after the learned potential's quench.", "known_error": "It was 4% from the measured density (root mean square) in 45 oxide glasses and dense films.", "g_per_cm3": 5.45}, "thermal_conductivity": {"method": "Calculated by the harmonic theory of Allen and Feldman, in r²SCAN+rVV10 without spin, by our plane-wave PAW DFT code. That relaxed the cell's atoms again at its volume, to 0.003 eV/Å, and found its force constants by perturbation theory, at 500 eV and Γ. They were interpolated to 4×4×4 wavevectors, with the long-ranged forces of the Born charges. A mode's diffusivity sums its couplings to the others by the heat flux, and we gave that sum's delta function a Gaussian's standard deviation of 1 meV, which is four spacings of the lower half of the modes. The modes have Bose–Einstein statistics, and the structure is frozen at every temperature. Anharmonicity, the long free paths of sound waves, any electrons' heat and a film's interfaces are left out.", "known_error": "It usually reads low, and it failed its check on films. For about 55 bulk oxide glasses at room temperature, it gave a median 0.8 of the measured value, and 0.65 to 1.1 for eight in ten. About a quarter of those were measured as diffusivities, which we multiplied by our own heat capacities. For 19 oxide and nitride films the median was 0.8 too, but that range was 0.5 to 1.6, and it predicted the changes between one laboratory's films no better than assuming none. In–Zn and In–Ga–Zn oxides read 0.45 to 0.75, and no oxide of Hf or Zr could be checked. Other temperatures are nearly unchecked, and the cold values can be much lower still, as Si₃N₄'s was at 100 K.", "cautions": ["Some of these results are doubtful; see the notes after them."], "at_300_k_w_per_m_k": 0.71, "along_x_y_and_z_at_300_k_w_per_m_k": [0.73, 0.715, 0.686], "by_temperature_w_per_m_k": {"100 K": 0.363, "150 K": 0.495, "200 K": 0.593, "250 K": 0.662, "300 K": 0.71, "400 K": 0.77, "500 K": 0.803, "600 K": 0.823}, "notes_on_the_results": {"cautions": ["In this cell, some interpolated modes away from Γ are imaginary, and are left out."]}}, "dielectric_response": {"method": "Perturbation theory in r²SCAN+rVV10 by our DFT code, on a shifted 2×2×2 mesh, with the ions' part from the harmonic modes at Γ. One soft mode can dominate that part in a cell.", "known_error": "These weren't themselves checked against measurements. In 356 oxide cells both constants were a median 2% above those of a method in VASP, whose static constant erred by about 25% against measured oxides. That one was 1.6 to 1.8 times too high for five of nine films with much La or Zr, and only 0.4 to 0.6 of the four highest measured constants, those of Nb₂O₅, SrTa₂O₆, LaLuO₃ and a bismuth borate.", "electronic_dielectric_constant": 4.33, "static_dielectric_constant": 19.7, "mean_born_charges_e": {"Al": 2.56, "Hf": 4.06, "La": 4.0, "N": -2.81, "O": -2.43}}, "run_times": ["r²SCAN+rVV10 relaxation, perturbation theory with a field and Allen–Feldman sums in our DFT code (103 atoms): 679 s on 16 vCPUs (AMD EPYC)."]}